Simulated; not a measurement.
{"formula": "Ba2Pd2Zn", "space_group": "Immm", "property": "optical response and colour of a metal", "method": {"name": "r²SCAN", "program": "dft", "known_error": "In our tests on 21 metals, its reflectance near 633 nm missed the measured one by 4 percentage points in the median, but by 19 to 28 in copper, TiN and AuAl₂, and in an earlier test by 38 in VN."}, "notes": ["The spectrum is that of independent particles, without local fields or spin–orbit coupling. The free electrons' damping isn't calculated, but taken as 0.1 eV. The transitions between bands are smeared by 0.1 eV, and their lifetimes, which would smooth peaks and dips, are left out.", "A reflectance is a flat surface's at normal incidence, and the colour is that of its mirror reflection in daylight. They and ε are means over polarisations. The film is free-standing and has that mean ε, and the sunlight is AM1.5G. The sphere is far smaller than the wavelength, and a value for a range is a mean over photon energy. The dip is the lowest clear local minimum from 390 to 750 nm, and its place is only rough.", "The lowest plasmon is taken as the first energy at which ε₁ rises through zero with an ε₂ under 2, or under 5 if that zero is sharp. The strongest peak of energy loss can lie far higher."], "structure": {"cell": {"a": 4.542, "b": 5.991, "c": 9.802}, "sites": [["Ba", "4i", 0, 0, 0.3101], ["Pd", "4g", 0, 0.2326, 0], ["Zn", "2b", 0, 0.5, 0.5]], "relaxed_in": "r²SCAN", "starting_structure": "a calculated one, made by putting other elements into a structure from the Materials Project or the Crystallography Open Database and relaxing it with the learned potential PET-OMat"}, "values": {"unscreened_plasma_energy_of_free_electrons_eV": 3.8, "least_unscreened_plasma_energy_over_polarisations_eV": 2.97, "polarisation_of_plasmon_and_onset": "along a", "lowest_plasmon_eV": 6.99, "interband_onset_eV": null, "reflectance_percent": {"450 nm": 39, "550 nm": 46, "633 nm": 46, "650 nm": 47}, "permittivity_at_633_nm": {"ε1": -0.88, "ε2": 11}, "dip_in_reflectance": {"wavelength_nm": 450, "reflectance_percent": 39}, "interband_ε2": {"0.5 eV": 31, "0.75 eV": 28, "1 eV": 22, "1.25 eV": 19, "1.5 eV": 13, "2 eV": 11, "3 eV": 8.9, "5 eV": 4.3}, "plasmonic_quality_−ε1/ε2_at_633_nm": 0.08, "colour_CIELAB": {"L*": 73, "a*": -3, "b*": 6, "C*": 7}, "sunlight_absorbed_by_an_opaque_piece_percent": 47, "daylight_through_a_10_nm_film_percent": 39, "width_of_hyperbolic_range_eV": 0.0, "absorption_of_a_small_sphere_in_water_um2_per_um3": {"400 to 700 nm": 23, "700 to 1350 nm": 8.0}, "mean_interband_ε2_from_800_to_2500_nm": 23}, "ground_state": {"method": "r²SCAN", "program": "dft", "energy_above_hull_meV_per_atom": 41, "magnetic_order": "none"}, "notes_on_the_results": {"notes": ["The free electrons' plasma energy is 3.80 eV (4.6 along a, 3.6 along b and 3.0 along c). The plasmon is given for light polarised along a, where the crystal conducts best. That polarisation's ε₁ first rises through zero at 2.79 eV, but with an ε₂ of 8.6 that is too damped to count as a plasmon. The lowest zero that is sharp, or has little loss, is the plasmon at 6.99 eV. By axis, the lowest plasmons are: 6.99 eV (a zero at 2.79 eV is too damped) along a, none under 8 eV (a zero at 5.56 eV is too damped) along b and none under 8 eV (a zero at 0.80 eV is too damped) along c.", "For light polarised along a, the ε₂ of the transitions between bands is already over 1 at 0.3 eV, the lowest energy that is looked at, so no onset is given. A clear window, in which it stays under 1 just above the plasmon, is looked for only where the plasmon lies under 5 eV.", "At 633 nm, by axis, ε is −0.82 + 10i along a, −5.7 + 13i along b and 3.8 + 11i along c. Depending on the polarisation, it reflects 44% along a, 57% along b and 38% along c, a contrast of 19 points.", "The absorption of a small sphere of it in water has no strong, clear peak between 0.5 and 5 eV, but rises to 90 μm² per μm³ by 5 eV. The sphere's plasmon needs ε₁ near −3.5 and a small ε₂.", "From 1.21 eV to 3.93 eV, ε₁ is negative for one polarisation and positive for another, and that is the widest of several such stretches. But to count as hyperbolic it has to be larger in size than ε₂ in both, and no such range is 0.05 eV wide. Within that stretch it comes nearest at 1.64 eV, where ε is −7.3 + 10i along a, −7.5 + 16i along b and 6.5 + 8.8i along c."]}, "run_times": {"this_property": ["r²SCAN single point with independent-particle optics (5 atoms, 480 k-points, 58 empty bands, k·p interpolation between the k-points): 18 min on 4 vCPUs (AMD EPYC)."]}}